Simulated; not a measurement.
{"formula": "LiVP2O7", "space_group": "P2_1", "property": "magnetic ground state among collinear orders", "method": {"name": "r²SCAN+U (U = 1 eV on V)", "program": "dft", "known_error": "On oxides and halides with a U in our tests, it told rightly whether a magnet has a net moment or is an antiferromagnet in 158 of 184, missed measured ordered moments by 0.3 μB on average, and gave an order to 10 of 11 that really have none. Its competing phases and elements may have used one too. Put on one zero, their energies agreed within 0.13 meV per atom in nine of ten, but about one magnetic run in fifty ended in another state."}, "notes": ["The moments are spins alone, and a site's is that within a sphere whose radius is about 0.4 of its atom's shortest bond.", "In our tests on oxides, the gap in r²SCAN with a U missed measured ones by 0.5 eV on average, and was about as often too wide as too narrow."], "caution": "Some of these results are doubtful; see the notes after them.", "values": {"magnetic_order": "ferromagnetic", "kind_of_order_is_decided_in_this_method": true, "net_moment_μB_per_formula_unit": 2.0, "magnetisation_T": 0.18, "site_moments_μB": {"V": 1.55}, "list_of_orders": [{"order": "parallel spins", "energy_meV_per_magnetic_atom": 0}, {"order": "spins opposed in none of the V–V pairs at 4.82 Å, all at 5.18 Å, none at 5.65 Å and all at 6.99 Å", "energy_meV_per_magnetic_atom": 0.5}, {"order": "spins opposed in none of the V–V pairs at 4.82 Å, half at 5.18 Å, half at 5.65 Å and none at 6.99 Å", "energy_meV_per_magnetic_atom": 0.8}, {"order": "spins opposed in none of the V–V pairs at 4.82 Å, half at 5.18 Å, half at 5.65 Å and all at 6.99 Å", "energy_meV_per_magnetic_atom": 0.8}, {"order": "spins opposed in all of the V–V pairs at 4.82 Å, none at 5.18 Å, all at 5.65 Å and none at 6.99 Å", "energy_meV_per_magnetic_atom": 1.2}]}, "structure": {"cell": {"a": 4.819, "b": 8.16, "c": 6.989, "beta": 108.83}, "sites": [["Li", "2a", 0.1733, 0, 0.1685], ["V", "2a", 0.2143, 0.359, 0.2275], ["P", "2a", 0.213, 0.0733, 0.5853], ["P", "2a", 0.4025, 0.6798, 0.0244], ["O", "2a", 0.0506, 0.5345, 0.3505], ["O", "2a", 0.1341, 0.1586, 0.3827], ["O", "2a", 0.1885, 0.8229, 0.9809], ["O", "2a", 0.2477, 0.516, 0.0072], ["O", "2a", 0.3898, 0.1819, 0.0999], ["O", "2a", 0.3997, 0.9216, 0.5888], ["O", "2a", 0.4058, 0.2064, 0.7439]], "relaxed_in": "r²SCAN+U (U = 1 eV on V)", "starting_structure": "a calculated one from the Materials Project"}, "ground_state": {"method": "r²SCAN+U", "program": "dft", "energy_above_hull_meV_per_atom": 0}, "notes_on_the_results": {"notes": ["By their coarse meshes of k-points, the list's energies can be several meV off.", "This is the lowest state found from 13 collinear starts. The list's distances and energies, per V, are from rougher runs with fewer k-points, on the structure relaxed from parallel spins. With the full k-points, and relaxed only where that promised a gain, the best other state lies 0.5 meV per V higher. The list leaves out further states, from +1.1 up.", "The electrons with a U may settle in several states, and this is the lowest that a search found in this cell."]}}